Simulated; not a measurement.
{"formula": "MgAu4Zn2Sn", "space_group": "R-3m", "property": "plasma frequency and Fermi velocity", "method": {"name": "r²SCAN", "program": "The DFT code and BoltzTraP2 26.3.1", "known_error": "In our tests on 28 metals, its plasma frequencies missed the measured ones by 13% in the median and were mostly too high, most of all in the magnets Fe and FeSn, at 1.7 and 2.6 times the measured."}, "notes": ["BoltzTraP2 interpolated the bands from 1248 irreducible k-points. The sums over the Fermi surface are at 300 K, without spin–orbit coupling. The plasma frequency is Drude's, unscreened. All electrons are taken to have one mean free path λ, which isn't calculated. Correlations that make electrons heavier are left out."], "values": {"plasma_frequency_eV": 7.66, "rms_fermi_velocity_1e5_m_per_s": 11.6, "resistivity_times_mean_free_path_1e-16_ohm_m2": 9.98, "lowest_plasma_frequency_eV": 7.53, "highest_plasma_frequency_eV": 7.9, "resistivity_times_mean_free_path_along_best_axis_1e-16_ohm_m2": 9.27, "resistivity_times_mean_free_path_along_worst_axis_1e-16_ohm_m2": 10.4}, "structure": {"cell": {"a": 4.467, "c": 25.126}, "sites": [["Mg", "3a", 0, 0, 0], ["Au", "6c", 0, 0, 0.1113], ["Au", "6c", 0, 0, 0.3797], ["Zn", "6c", 0, 0, 0.267], ["Sn", "3b", 0, 0, 0.5]], "relaxed_in": "r²SCAN", "starting_structure": "a calculated one from the Alexandria database"}, "ground_state": {"method": "r²SCAN", "program": "dft", "energy_above_hull_meV_per_atom": 84, "magnetic_order": "none"}, "notes_on_the_results": {"notes": ["The plasma frequency is 7.53 eV in the ab plane and 7.90 along c, with a root mean square of 7.66. On their own k-mesh, these sums have 0.30 states per eV and atom at the Fermi level.", "The resistivity times λ is 10.4 × 10⁻¹⁶ Ω m² in the ab plane and 9.27 along c, with a harmonic mean of 9.98."]}, "run_times": {"this_property": ["r²SCAN single point with band energies (8 atoms, 392 k-points, bands at 66 k-points): 14 s on 4 vCPUs (AMD EPYC).", "r²SCAN single point with band energies, 6 runs (8 atoms, 392 k-points): from 11 s (bands at 169 k-points) to 26 s (bands at 1,248 k-points) on 16 vCPUs (AMD EPYC), summing to 1.7 min.", "BoltzTraP2, band interpolation and Boltzmann transport, 4 runs (8 atoms, 6 bands): from 8 s (169 irreducible k-points) to 22 s (1,248 irreducible k-points) on 4 vCPUs (AMD EPYC), summing to 57 s.", "Together these used 32 vCPU-minutes."]}}